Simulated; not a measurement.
{"series": "Guests put into the same voids of amorphous Ru₅₀Zr₅₀, in which only the guest changes", "guest": "Ge", "host": "amorphous Ru₅₀Zr₅₀", "what": "One extra Ge atom, put in turn into each cell's roomiest void and the roomiest that lies 4.5 Å or more from that, and the lowest way that was found out of the place in which it comes to rest. That can be the site of a host atom, which it has pushed away. These are single hops, often uphill or with neighbours moving too, and not a path across the film.", "method": "Plane-wave PAW DFT in our DFT code, in neutral cells at the host's own lattice, with a Gaussian smearing of 0.1 eV and no vibrational terms. r²SCAN relaxed the atoms to about 0.025 eV/Å, and ran climbing-image elastic bands to 0.06, at the one k-point (¼, ¼, ¼) and without the program's default test that a top has only one unstable direction. Its energies are single points with a search for lower electronic states, on a shifted 2×2×2 mesh, with a smooth cutoff centred on 510 eV, and are extrapolated to no smearing. PBEsol and RPBE have the same structures, scaled to the host's volume in that functional, with no relaxation or search of their own, so a very low barrier can come out negative. They start from r²SCAN's state, or for a foreign guest from V to Ni afresh, with a moment on it.", "search": "The learned potential PET-MAD-S 1.6 let the guest fall, up to six times, to any lower state that it found within 2 Å or behind a barrier under 0.3 eV. It then pulled it in up to 16 directions until it rested in a well 2 Å or more away, and relaxed up to six of those paths. r²SCAN ran up to four of the lowest. From r²SCAN's start, another learned potential then made bands to up to 32 points around the guest, and r²SCAN ran up to three of the lowest. Where r²SCAN met a lower start, both searches proposed again from there, for up to six rounds in all. r²SCAN's lowest band from the last start that moves the guest 1.8 Å or more is given, with any that ends in a well preferred.", "definitions": "The solution energy is the cell's with the guest, less the host's and that of an atom of the guest's element. Where the host relaxed to a lower state once the guest was taken out, that state is the reference (host_settled_by_eV). The barrier is the path's top over its start, and the top over the element is the sum of those two. Any settling of the glass along the path counts in its top and end. An element's reference is its crystal, relaxed in each functional: diamond-type Ge. A rate is (kT/h) exp(−barrier/kT), with that prefactor assumed, for a guest that is already at the start. It ignores the hop back, and so is no rate of diffusion. Neighbours lie within 0.45 Å of the sum of the two covalent radii. Charges and volumes are Bader's, and are null where the program warned of unstable basins at or beside the guest, and for Be, whose charges proved erratic. Moments are Hirshfeld's, and in a host that is otherwise no magnet a small one on the cell alone may be an artefact. atoms_near lists those within 3.6 Å of the guest, by their x, y and z from it in Å. band is at the one k-point, and gives each image's distance of the guest from its start in Å, and its energy in eV. Of the other bands, an unfinished one was usually stopped as too high, so its top is no saddle, and one to no well ends under 0.05 eV below its top. band's_warnings are the program's own codes. estimated_change_at_a_relaxed_volume_eV comes from the pressures and the bulk modulus, and isn't included in any value.", "lab_check": "This missed its check. In 16 scored cases in glasses of metals alone, the main method's mean barrier was on average 48% from the measured activation energy of diffusion (Hahn et al., 1987; Dörner and Mehrer, 1991; Sharma et al., 1994; Faupel et al., 2003; Rigoni et al., 2024), and too low in all, where our mark was 20%. So these single hops' barriers and rates shouldn't be taken for those of long-range diffusion. Changes between guests in one glass were off by a mean of 0.18 eV, or 65% of their measured size, and 8 of the 8 over 0.3 eV had the right sign. Ag's mean barrier in CuZr was 32% over a doubtful measurement that we had set aside beforehand. No solution energy was checked.", "known_errors": "Sites differ, so in nitrides and carbides a case's mean solution energy has a standard error of about 0.24 eV (34% of its typical size), and its mean barrier one of 0.23 eV (18%). In other hosts those are 0.16 eV (26%) and 0.18 eV (16%). A missed path leaves a barrier too high, and a missed site leaves a solution energy too high and usually its barrier too low. A settling of the glass that no run exposed counts as binding, and leaves a solution energy too low. The later rounds of the search lowered the first round's top by over 0.1 eV in 161 of 791 voids. In 5% of hops the motion across the top is chiefly the host's, so the barrier of the guest's own step may differ. In 15 cases, a search twice as hard from another seed moved 90 solution energies by a mean of 0.24 eV (31% of their mean size): 22 down and 14 up by over 0.1 eV, and at worst by 2.0. It moved 88 barriers by a mean of 0.29 eV (22% of their mean size): 22 down and 24 up by over 0.1 eV, and at worst by 2.5. It moved those 15 cases' mean barriers by a mean of 0.16 eV (12% of their mean size). Going from the one k-point to the mesh moved 1309 barriers of voids and vacancies by a mean of 0.05 eV (5% of their mean size), and a 3×3×3 mesh then moved 16 voids' barriers by a mean of 0.02 eV (1% of their mean size). VASP's r²SCAN, on the same structures, differed from 23 barriers by a mean of 0.005 eV (0.5% of their mean size). The test of a top's order left 13 voids' barriers unchanged, 12 of them in metallic glasses. Three more, in trial cells of nitrides, gave no comparison, as the repeat found a lower start. No larger cell was tried.", "the_host": {"cells": "3 periodic cells with no surface, chosen from four or five for a low energy and no strong Bragg peak, though so small a cell can be partly ordered or demixed. Learned potentials quenched them from the melt (NEP89, under 1 GPa, at about 7 and 30 K/ps; PET-MAD-S 1.6 at about 50 K/ps). The learned PET-MAD-S 1.6 annealed each briefly and kept whichever of 570 or more local disturbances, swaps of unlike atoms among them, lowered it, and r²SCAN relaxed it to about zero stress. Such a glass can still settle further, and a deposited film can be more porous, less pure or crystalline.", "atoms_in_a_cell": {"Ru": 50, "Zr": 50}, "in_r²SCAN_without_spin": {"density_g_cm3": 8.82, "one_cell's_rough_bulk_modulus_GPa": 170, "states_at_the_Fermi_level_per_eV_and_atom": 0.71}}, "over_the_voids": {"solution_energy_eV": {"count": 6, "mean": {"r²SCAN": -1.1, "PBEsol": -1.26, "RPBE": -0.99}, "r²SCAN's_range": [-1.81, -0.65], "r²SCAN's_standard_error": 0.16, "methods'_agreement_beyond_0.05_eV": {"on_each_member's_sign": {"agree": 6, "disagree": 0}, "on_each_pair's_order": {"agree": 13, "disagree": 0, "too_close_to_tell": 2}}}, "barrier_eV": {"count": 6, "mean": {"r²SCAN": 1.18, "PBEsol": 1.17, "RPBE": 1.09}, "r²SCAN's_range": [0.67, 2.11], "r²SCAN's_standard_error": 0.2, "methods'_agreement_beyond_0.05_eV": {"on_each_member's_sign": {"agree": 6, "disagree": 0}, "on_each_pair's_order": {"agree": 14, "disagree": 0, "too_close_to_tell": 1}}}, "top_over_the_element_eV": {"count": 6, "mean": {"r²SCAN": 0.08, "PBEsol": -0.09, "RPBE": 0.1}, "r²SCAN's_range": [-0.66, 0.92], "r²SCAN's_standard_error": 0.22, "methods'_agreement_beyond_0.05_eV": {"on_each_member's_sign": {"agree": 4, "disagree": 1, "too_close_to_tell": 1}, "on_each_pair's_order": {"agree": 14, "disagree": 0, "too_close_to_tell": 1}}}}, "voids": [{"cell": 1, "took_the_site_of_a_host_atom": "Ru", "solution_energy_eV": {"r²SCAN": -1.19, "PBEsol": -1.49, "RPBE": -1.12}, "barrier_eV": {"r²SCAN": 2.11, "PBEsol": 2.23, "RPBE": 1.99}, "top_over_the_element_eV": {"r²SCAN": 0.92, "PBEsol": 0.75}, "end_over_start_eV": {"r²SCAN": 1.56, "PBEsol": 1.78, "RPBE": 1.53}, "log10_of_the_hop's_rate_per_s": {"100 °C": {"r²SCAN": -15.6, "PBEsol": -17.3, "RPBE": -14.0, "spread": 3.3}, "400 °C": {"r²SCAN": -2.6, "PBEsol": -3.6, "RPBE": -1.8, "spread": 1.8}}, "in_r²SCAN": {"start's_distance_from_the_void_Å": 1.9, "at_the_start": {"neighbours": {"Ru": {"count": 4, "shortest_Å": 2.57, "mean_Å": 2.71}, "Zr": {"count": 6, "shortest_Å": 2.83, "mean_Å": 2.93}}, "charge_e": -0.89, "volume_Å³": 20.0, "moment_μB": 0.0, "atoms_near": "Ru -0.12 -2.50 0.60; Ru -2.21 0.82 -1.35; Ru 1.74 -0.89 1.91; Ru -0.70 2.74 0.06; Zr 0.69 1.65 2.20; Zr 0.77 1.90 -2.02; Zr 2.82 0.59 -0.29; Zr -2.63 0.11 1.22; Zr 0.99 -2.04 -1.99; Zr -1.97 -2.00 -1.14; Zr -0.49 -1.29 3.20; Ru 2.70 -2.28 -0.08"}, "host_atoms_displaced_over_1_Å_at_the_start": {"Ru": 1}, "rise_in_the_cell's_pressure_on_insertion_GPa": 1.17, "estimated_change_at_a_relaxed_volume_eV": {"solution_energy": -0.05, "barrier": -0.11}, "at_the_top": {"neighbours": {"Ru": {"count": 2, "shortest_Å": 2.47, "mean_Å": 2.52}, "Zr": {"count": 6, "shortest_Å": 2.74, "mean_Å": 2.95}}, "charge_e": -1.02, "volume_Å³": 22.1, "moment_μB": 0.0}, "moving_most_across_the_top": "the guest", "at_the_end": {"neighbours": {"Ru": {"count": 2, "shortest_Å": 2.6, "mean_Å": 2.7}, "Zr": {"count": 7, "shortest_Å": 2.73, "mean_Å": 2.9}}, "charge_e": -1.26, "volume_Å³": 23.1, "moment_μB": 0.0}, "jump_Å": 2.62, "neighbours_left_behind": 5, "other_atoms_that_moved_over_1_Å": ["Ru 2.7", "Ru 2.0", "Ru 1.3"], "band": [[0.0, 0.0], [0.3, 0.19], [0.8, 0.46], [1.1, 0.69], [1.4, 1.46], [1.8, 2.03], [2.2, 1.8], [2.5, 1.59], [2.6, 1.65], [2.6, 1.65], [2.6, 1.55]], "other_bands'_tops_eV": ["2.99", "2.22 (to no well)", "2.62 (unfinished)", "2.88 (unfinished)", "3.06 (unfinished)"], "moved_with_spin": false, "rise_in_the_cell's_pressure_from_start_to_top_GPa": 0.97}}, {"cell": 1, "solution_energy_eV": {"r²SCAN": -0.94, "PBEsol": -1.04, "RPBE": -0.83}, "barrier_eV": {"r²SCAN": 0.96, "PBEsol": 0.9, "RPBE": 0.86}, "top_over_the_element_eV": {"r²SCAN": 0.02, "PBEsol": -0.13, "RPBE": 0.03}, "end_over_start_eV": {"r²SCAN": 0.06, "PBEsol": -0.02, "RPBE": 0.05}, "log10_of_the_hop's_rate_per_s": {"100 °C": {"r²SCAN": -0.1, "PBEsol": 0.7, "RPBE": 1.3, "spread": 1.4}, "400 °C": {"r²SCAN": 5.9, "PBEsol": 6.4, "RPBE": 6.7, "spread": 0.8}}, "in_r²SCAN": {"start's_distance_from_the_void_Å": 1.0, "at_the_start": {"neighbours": {"Ru": {"count": 2, "shortest_Å": 2.48, "mean_Å": 2.49}, "Zr": {"count": 7, "shortest_Å": 2.65, "mean_Å": 2.9}}, "charge_e": -1.15, "volume_Å³": 20.8, "moment_μB": 0.0, "atoms_near": "Ru -0.17 -2.28 -0.96; Ru -0.28 1.51 1.98; Zr 2.31 1.27 0.25; Zr -1.63 -1.51 1.56; Zr 0.79 -0.04 -2.74; Zr -2.27 -0.01 -1.76; Zr -0.47 2.84 -0.57; Zr 2.26 -2.02 0.47; Zr 1.18 -0.40 2.94"}, "host_atoms_displaced_over_1_Å_at_the_start": {}, "rise_in_the_cell's_pressure_on_insertion_GPa": 1.53, "estimated_change_at_a_relaxed_volume_eV": {"solution_energy": -0.08, "barrier": -0.01}, "at_the_top": {"neighbours": {"Ru": {"count": 3, "shortest_Å": 2.43, "mean_Å": 2.67}, "Zr": {"count": 5, "shortest_Å": 2.6, "mean_Å": 2.8}}, "charge_e": -0.86, "volume_Å³": 19.8, "moment_μB": 0.0, "atoms_near": "Ru -0.86 -0.96 -2.06; Ru -0.51 2.20 1.26; Zr -2.53 0.13 0.58; Zr 2.32 -1.41 -0.10; Zr 1.92 1.96 -0.27; Zr 1.06 0.27 2.54; Ru -1.10 -1.09 2.57; Zr -1.25 -2.93 -0.26; Ru 0.97 -2.65 1.70; Zr 0.63 0.80 -3.34"}, "moving_most_across_the_top": "the guest", "at_the_end": {"neighbours": {"Ru": {"count": 5, "shortest_Å": 2.44, "mean_Å": 2.68}, "Zr": {"count": 6, "shortest_Å": 2.76, "mean_Å": 2.94}}, "charge_e": -0.59, "volume_Å³": 17.3, "moment_μB": 0.0}, "jump_Å": 3.44, "neighbours_left_behind": 5, "other_atoms_that_moved_over_1_Å": ["Ru 1.4", "Zr 1.0"], "band": [[0.0, 0.0], [0.2, 0.12], [0.6, 0.19], [0.7, 0.06], [0.3, 0.41], [1.1, 0.89], [1.9, 0.72], [2.4, -0.07], [2.6, 0.0], [3.1, 0.32], [3.4, 0.06]], "band's_warnings": ["neb_end_point"], "other_bands'_tops_eV": ["0.89", "0.91", "0.94", "1.11", "1.30 (unfinished)"], "moved_with_spin": false, "rise_in_the_cell's_pressure_from_start_to_top_GPa": 0.09}}, {"cell": 2, "solution_energy_eV": {"r²SCAN": -1.17, "PBEsol": -1.14, "RPBE": -0.98}, "barrier_eV": {"r²SCAN": 0.92, "PBEsol": 0.79, "RPBE": 0.77}, "top_over_the_element_eV": {"r²SCAN": -0.25, "PBEsol": -0.35, "RPBE": -0.21}, "end_over_start_eV": {"r²SCAN": -0.71, "PBEsol": -0.89, "RPBE": -0.77}, "log10_of_the_hop's_rate_per_s": {"100 °C": {"r²SCAN": 0.5, "PBEsol": 2.2, "RPBE": 2.4, "spread": 1.9}, "400 °C": {"r²SCAN": 6.3, "PBEsol": 7.2, "RPBE": 7.4, "spread": 1.1}}, "in_r²SCAN": {"start's_distance_from_the_void_Å": 0.9, "at_the_start": {"neighbours": {"Ru": {"count": 3, "shortest_Å": 2.43, "mean_Å": 2.56}, "Zr": {"count": 6, "shortest_Å": 2.69, "mean_Å": 2.91}}, "charge_e": -0.9, "volume_Å³": 19.1, "moment_μB": 0.0, "atoms_near": "Ru -1.14 2.08 -0.55; Ru 0.36 -1.11 2.30; Ru -2.29 -1.00 -0.94; Zr 0.65 -2.50 -0.73; Zr -2.15 0.63 1.60; Zr 2.63 -0.22 0.88; Zr 1.65 0.52 -2.32; Zr 0.40 2.14 2.20; Ru -1.02 -0.32 -3.01; Zr -1.72 -2.49 1.19; Zr 1.26 3.24 -0.62"}, "host_atoms_displaced_over_1_Å_at_the_start": {"Zr": 1}, "rise_in_the_cell's_pressure_on_insertion_GPa": 1.62, "estimated_change_at_a_relaxed_volume_eV": {"solution_energy": -0.09, "barrier": 0.01}, "at_the_top": {"neighbours": {"Ru": {"count": 2, "shortest_Å": 2.39, "mean_Å": 2.43}, "Zr": {"count": 5, "shortest_Å": 2.67, "mean_Å": 2.77}}, "charge_e": -0.93, "volume_Å³": 19.6, "moment_μB": 0.0, "atoms_near": "Ru -2.26 -0.09 -0.78; Ru 1.90 1.12 1.11; Zr 1.61 -1.75 1.22; Zr 0.58 -0.79 -2.49; Zr -0.64 0.79 2.57; Zr -1.24 2.46 -0.25; Zr -0.76 -2.83 -0.41; Ru 3.06 -1.20 -1.11; Zr -2.91 -1.05 1.59; Ru 0.53 2.53 -2.36"}, "moving_most_across_the_top": "the guest", "at_the_end": {"neighbours": {"Ru": {"count": 3, "shortest_Å": 2.43, "mean_Å": 2.52}, "Zr": {"count": 6, "shortest_Å": 2.69, "mean_Å": 2.84}}, "charge_e": -0.84, "volume_Å³": 18.3, "moment_μB": 0.0}, "jump_Å": 2.97, "neighbours_left_behind": 5, "other_atoms_that_moved_over_1_Å": ["Zr 2.1", "Ru 1.8"], "band": [[0.0, 0.0], [0.5, 0.44], [1.1, 0.86], [1.1, 0.84], [1.1, 0.71], [1.1, 0.59], [1.8, 0.96], [2.5, 0.44], [3.0, -0.06], [3.0, -0.53], [3.0, -0.71]], "other_bands'_tops_eV": ["0.98", "1.30", "1.41", "1.51 (unfinished)", "2.22 (unfinished)"], "moved_with_spin": false, "rise_in_the_cell's_pressure_from_start_to_top_GPa": -0.06}}, {"cell": 2, "solution_energy_eV": {"r²SCAN": -0.86, "PBEsol": -1.08, "RPBE": -0.79}, "end_over_start_eV": {"PBEsol": 0.25, "RPBE": 0.16}, "log10_of_the_hop's_rate_per_s": {"100 °C": {"r²SCAN": -4.4, "PBEsol": -6.6, "RPBE": -3.5, "spread": 3.1}, "400 °C": {"r²SCAN": 3.6, "PBEsol": 2.3, "RPBE": 4.1, "spread": 1.8}}, "in_r²SCAN": {"start's_distance_from_the_void_Å": 3.3, "at_the_start": {"neighbours": {"Ru": {"count": 5, "shortest_Å": 2.55, "mean_Å": 2.68}, "Zr": {"count": 6, "shortest_Å": 2.79, "mean_Å": 2.91}}, "charge_e": -0.69, "volume_Å³": 17.4, "moment_μB": 0.0, "atoms_near": "Ru -1.09 -1.05 -2.05; Ru -0.50 -2.50 0.57; Ru -1.40 1.80 1.34; Ru 1.78 -1.44 1.58; Zr -0.40 -0.32 2.74; Ru 2.75 0.55 -0.01; Zr 1.93 -1.27 -1.63; Zr -2.82 -0.46 0.26; Zr 1.26 2.25 1.34; Zr 1.09 1.87 -1.95; Zr -1.84 1.52 -2.06"}, "host_atoms_displaced_over_1_Å_at_the_start": {"Ru": 2, "Zr": 1}, "rise_in_the_cell's_pressure_on_insertion_GPa": 1.3, "estimated_change_at_a_relaxed_volume_eV": {"solution_energy": -0.06, "barrier": -0.09}, "at_the_top": {"neighbours": {"Ru": {"count": 1, "shortest_Å": 2.41, "mean_Å": 2.41}, "Zr": {"count": 8, "shortest_Å": 2.69, "mean_Å": 2.96}}, "charge_e": -1.42, "volume_Å³": 23.7, "moment_μB": 0.0, "atoms_near": "Ru -1.59 0.41 1.76; Zr 1.36 -0.17 -2.32; Zr 2.51 -1.08 0.56; Zr 0.05 -2.76 -0.85; Zr -1.53 2.47 -0.41; Zr -1.67 -0.17 -2.42; Zr 1.53 2.56 -0.88; Zr -0.26 -2.01 2.36; Zr 0.45 1.85 2.58; Zr -2.93 -1.86 0.11"}, "moving_most_across_the_top": "Ru, 2.4 Å from the guest", "at_the_end": {"neighbours": {"Ru": {"count": 3, "shortest_Å": 2.6, "mean_Å": 2.65}, "Zr": {"count": 6, "shortest_Å": 2.75, "mean_Å": 2.97}}, "charge_e": -0.95, "volume_Å³": 21.0, "moment_μB": 0.0}, "jump_Å": 2.97, "neighbours_left_behind": 7, "other_atoms_that_moved_over_1_Å": ["Zr 2.6", "Zr 2.4", "Ru 2.3", "Zr 1.2", "Ru 1.0"], "band": [[0.0, 0.0], [0.4, 0.51], [1.2, 0.74], [1.6, 0.65], [1.8, 0.61], [1.7, 0.68], [1.7, 0.92], [1.9, 1.16], [2.1, 0.45], [2.5, 0.27], [3.0, 0.0]], "other_bands'_tops_eV": ["1.75", "1.75", "1.76", "1.04 (to no well)", "1.72 (unfinished)", "1.34 (unfinished)"], "moved_with_spin": false, "rise_in_the_cell's_pressure_from_start_to_top_GPa": 0.8}}, {"cell": 3, "solution_energy_eV": {"r²SCAN": -1.81, "PBEsol": -1.99, "RPBE": -1.65}, "barrier_eV": {"r²SCAN": 1.15, "PBEsol": 1.07, "RPBE": 1.07}, "top_over_the_element_eV": {"r²SCAN": -0.66, "PBEsol": -0.92, "RPBE": -0.59}, "end_over_start_eV": {"r²SCAN": 0.11, "PBEsol": 0.04, "RPBE": 0.16}, "log10_of_the_hop's_rate_per_s": {"100 °C": {"r²SCAN": -2.6, "PBEsol": -1.6, "RPBE": -1.5, "spread": 1.1}, "400 °C": {"r²SCAN": 4.6, "PBEsol": 5.1, "RPBE": 5.1, "spread": 0.5}}, "in_r²SCAN": {"start's_distance_from_the_void_Å": 0.2, "at_the_start": {"neighbours": {"Ru": {"count": 4, "shortest_Å": 2.41, "mean_Å": 2.49}, "Zr": {"count": 6, "shortest_Å": 2.77, "mean_Å": 2.89}}, "charge_e": -0.58, "volume_Å³": 16.6, "moment_μB": 0.0, "atoms_near": "Ru -1.90 0.02 -1.49; Ru 2.09 -1.23 -0.08; Ru 1.17 1.13 1.87; Ru -0.89 -2.46 0.20; Zr -0.73 2.67 0.09; Zr -2.52 -0.49 1.05; Zr 0.60 -1.57 2.25; Zr 0.07 -1.88 -2.17; Zr 2.35 1.52 -0.64; Zr -0.04 1.34 -2.93; Ru 2.34 -0.52 -2.67"}, "host_atoms_displaced_over_1_Å_at_the_start": {"Ru": 6, "Zr": 1}, "rise_in_the_cell's_pressure_on_insertion_GPa": 0.93, "estimated_change_at_a_relaxed_volume_eV": {"solution_energy": -0.03, "barrier": 0.0}, "at_the_top": {"neighbours": {"Ru": {"count": 2, "shortest_Å": 2.39, "mean_Å": 2.46}, "Zr": {"count": 6, "shortest_Å": 2.64, "mean_Å": 2.95}}, "charge_e": -0.95, "volume_Å³": 21.3, "moment_μB": 0.0}, "moving_most_across_the_top": "the guest", "at_the_end": {"neighbours": {"Ru": {"count": 2, "shortest_Å": 2.78, "mean_Å": 2.92}, "Zr": {"count": 8, "shortest_Å": 2.73, "mean_Å": 2.93}}, "charge_e": -1.4, "volume_Å³": 23.3, "moment_μB": 0.0}, "jump_Å": 3.02, "neighbours_left_behind": 6, "other_atoms_that_moved_over_1_Å": ["Ru 1.8", "Zr 1.4", "Ru 1.2"], "band": [[0.0, 0.0], [0.1, 0.06], [0.2, 0.22], [0.5, 0.56], [1.4, 1.05], [2.0, 0.96], [2.1, 0.92], [2.4, 0.6], [2.4, 0.3], [2.7, 0.21], [3.0, 0.16]], "other_bands'_tops_eV": ["1.05", "1.05", "1.60", "1.43 (unfinished)", "1.44 (unfinished)", "1.47 (unfinished)"], "moved_with_spin": false, "rise_in_the_cell's_pressure_from_start_to_top_GPa": 0.06}}, {"cell": 3, "solution_energy_eV": {"r²SCAN": -0.65, "PBEsol": -0.81, "RPBE": -0.54}, "barrier_eV": {"r²SCAN": 0.67, "PBEsol": 0.55, "RPBE": 0.61}, "top_over_the_element_eV": {"r²SCAN": 0.02, "PBEsol": -0.26, "RPBE": 0.07}, "end_over_start_eV": {"PBEsol": 0.21, "RPBE": 0.34}, "log10_of_the_hop's_rate_per_s": {"100 °C": {"r²SCAN": 3.9, "PBEsol": 5.5, "RPBE": 4.7, "spread": 1.6}, "400 °C": {"r²SCAN": 8.2, "PBEsol": 9.1, "RPBE": 8.6, "spread": 0.9}}, "in_r²SCAN": {"start's_distance_from_the_void_Å": 0.9, "at_the_start": {"neighbours": {"Ru": {"count": 3, "shortest_Å": 2.42, "mean_Å": 2.55}, "Zr": {"count": 6, "shortest_Å": 2.69, "mean_Å": 2.85}}, "charge_e": -0.95, "volume_Å³": 19.6, "moment_μB": 0.0, "atoms_near": "Ru -0.23 -2.41 -0.09; Ru -1.93 -0.56 -1.38; Zr -0.63 2.24 -1.34; Zr 0.33 1.53 2.19; Ru -2.23 1.50 0.71; Zr 2.54 1.05 -0.74; Zr 1.86 -1.55 1.53; Zr -1.97 -1.20 1.84; Zr 0.33 -0.52 -2.99"}, "host_atoms_displaced_over_1_Å_at_the_start": {}, "rise_in_the_cell's_pressure_on_insertion_GPa": 1.21, "estimated_change_at_a_relaxed_volume_eV": {"solution_energy": -0.05, "barrier": 0.02}, "at_the_top": {"neighbours": {"Ru": {"count": 3, "shortest_Å": 2.44, "mean_Å": 2.62}, "Zr": {"count": 5, "shortest_Å": 2.68, "mean_Å": 2.88}}, "charge_e": -0.65, "volume_Å³": 18.8, "moment_μB": 0.0, "atoms_near": "Ru -1.42 1.06 1.68; Ru -0.40 -2.17 -1.47; Zr 0.46 2.64 -0.23; Zr -2.31 -1.36 0.43; Zr 1.88 -1.99 -0.03; Ru 2.57 0.89 -0.43; Zr 1.44 0.23 -2.52; Ru -2.37 1.93 -0.73; Ru -1.96 -0.47 -2.68; Zr -0.28 -1.55 2.97; Zr 2.31 0.51 2.47; Ru -0.21 -3.32 1.05"}, "moving_most_across_the_top": "the guest", "at_the_end": {"neighbours": {"Ru": {"count": 4, "shortest_Å": 2.52, "mean_Å": 2.7}, "Zr": {"count": 6, "shortest_Å": 2.75, "mean_Å": 2.89}}, "charge_e": -0.7, "volume_Å³": 18.7, "moment_μB": 0.0}, "jump_Å": 2.2, "neighbours_left_behind": 4, "other_atoms_that_moved_over_1_Å": ["Zr 1.5", "Ru 1.3", "Zr 1.3", "Zr 1.1", "Ru 1.0"], "band": [[0.0, 0.0], [0.1, 0.03], [0.1, 0.11], [0.2, 0.21], [0.5, 0.2], [0.6, 0.27], [0.9, 0.65], [1.5], [2.0, 0.7], [2.2, 0.61]], "other_bands'_tops_eV": ["1.07 (unfinished)", "1.65 (unfinished)"], "proposed_paths_that_gave_no_band": 2, "moved_with_spin": false, "rise_in_the_cell's_pressure_from_start_to_top_GPa": -0.3}}], "run_times": ["a search for paths on the learned potential PET-MAD-S 1.6 (101 atoms): 3,319 s on 16 vCPUs (Intel Xeon).", "r²SCAN relaxations and elastic bands in our DFT code, for a guest in a void, 15 runs (101 atoms): 43 to 187 s each on one H100.", "searches for saddles and their ends with a learned potential, and not DFT, 7 runs (101 atoms): 44 to 186 s each on one shared H100.", "searches for lower electronic states, and single points in r²SCAN, PBEsol and RPBE, in our DFT code, 7 runs (100 to 101 atoms): 48 to 135 s each on one H100.", "a search for paths on the learned potential PET-MAD-S 1.6, 2 runs (101 atoms): 1,398 to 2,249 s each on 4 vCPUs (AMD EPYC, Intel Xeon).", "r²SCAN relaxation of an element's crystal in our DFT code (2 atoms): 7 s on 8 vCPUs (AMD EPYC).", "PBEsol relaxation of an element's crystal in our DFT code (2 atoms): 6 s on 8 vCPUs (AMD EPYC).", "RPBE relaxation of an element's crystal in our DFT code (2 atoms): 7 s on 8 vCPUs (AMD EPYC).", "searches for lower electronic states, and single points in r²SCAN, PBEsol and RPBE, in our DFT code, 2 runs (100 atoms): 42 to 43 s each on one H200."]}